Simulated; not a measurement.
{"formula": "V3As2", "space_group": "P4/m", "property": "electric field gradients and quadrupole couplings", "method": {"name": "r²SCAN", "program": "dft", "known_error": "In our tests on 74 crystals, none a known magnet or with a U, 83 quadrupole couplings lay typically 10% from the measured ones, but small ones can be far off, and in four salts with nearly degenerate d orbitals Fe's Mössbauer splittings were mostly 1.6 to 3 times too large."}, "notes": ["The gradients are for atoms at rest. Vzz is the tensor's principal value of largest size. A coupling is the size of eQVzz/h, for the isotope's tabulated quadrupole moment Q (Stone, IAEA, INDC(NDS)-0833, 2021). A site's number counts its element's sites in the structure's order.", "The gradients are those of the magnetic state, whose order, uneven filling of the orbitals or slight distortion can give a site a gradient or an asymmetry that the structure's symmetry forbids. Where it makes a site's atoms differ, the largest is given. An NQR line leaves out the hyperfine field of that order, which would split it.", "The remaining notes are on the crystal's structure and ground state.", "r²SCAN can give a metal moments that are too large, or that the real one lacks, and can choose the wrong order.", "r²SCAN's large moments on V made several metals' volumes over 5% too large in our tests."], "caution": "Some of these results are doubtful; see the notes after them.", "structure": {"cell": {"a": 9.531, "c": 3.319}, "sites": [["V", "1a", 0, 0, 0], ["V", "1d", 0.5, 0.5, 0.5], ["V", "2e", 0, 0.5, 0], ["V", "4j", 0.3146, 0.3736, 0], ["V", "4k", 0.1022, 0.7893, 0.5], ["As", "4j", 0.0875, 0.2546, 0], ["As", "4k", 0.217, 0.548, 0.5]], "relaxed_in": "r²SCAN", "starting_structure": "a measured one from the Crystallography Open Database"}, "values": {"sites": {"V1": {"Vzz_1e21_V_per_m2": -1.94, "asymmetry": 0.0, "isotope": "51V", "quadrupole_coupling_size_MHz": 2.44, "highest_NQR_line_MHz": 0.522}, "V2": {"Vzz_1e21_V_per_m2": -4.87, "asymmetry": 0.0, "isotope": "51V", "quadrupole_coupling_size_MHz": 6.13, "highest_NQR_line_MHz": 1.31}, "V3": {"Vzz_1e21_V_per_m2": -3.47, "asymmetry": 0.39, "isotope": "51V", "quadrupole_coupling_size_MHz": 4.36, "highest_NQR_line_MHz": 0.92}, "V4": {"Vzz_1e21_V_per_m2": -3.41, "asymmetry": 0.7, "isotope": "51V", "quadrupole_coupling_size_MHz": 4.29, "highest_NQR_line_MHz": 0.87}, "V5": {"Vzz_1e21_V_per_m2": 2.67, "asymmetry": 0.71, "isotope": "51V", "quadrupole_coupling_size_MHz": 3.36, "highest_NQR_line_MHz": 0.681}, "As1": {"Vzz_1e21_V_per_m2": 3.64, "asymmetry": 0.83, "Vzz_axis": "along c", "isotope": "75As", "quadrupole_coupling_size_MHz": 27.3, "highest_NQR_line_MHz": 15.2}, "As2": {"Vzz_1e21_V_per_m2": 4.59, "asymmetry": 0.97, "Vzz_axis": "at right angles to c", "isotope": "75As", "quadrupole_coupling_size_MHz": 34.5, "highest_NQR_line_MHz": 19.8}}}, "ground_state": {"method": "r²SCAN", "program": "dft", "energy_above_hull_meV_per_atom": 1, "magnetic_order": "ferrimagnetic"}, "notes_on_the_results": {"notes": ["By Löwdin's projections, As1's p orbital along the axis of Vzz holds 1.25 electrons, and the two across it 1.33 each on average; As2's p orbital along the axis of Vzz holds 1.32 electrons, and the two across it 1.32 each on average. These counts move charge from anions to cations, so they compare only between sites with like neighbours, and to about 0.03 electron. In our tests an imbalance of under 0.2 electron followed the gradient poorly.", "At V1, V2, V3, V4 and V5, a coarser mesh of k-points may change the gradient by up to a quarter, or by 0.04 × 10²¹ V/m² where it is small.", "Where the asymmetry is near 1, Vzz's sign and axis say little."]}, "run_times": {"this_property": ["r²SCAN single point with electric field gradients, 2 runs (20 atoms, spin-polarised): 42 s (288 k-points) and 78 s (600 k-points) on 16 vCPUs (AMD EPYC).", "r²SCAN single point (20 atoms, 288 k-points, spin-polarised): 71 s on 16 vCPUs (AMD EPYC).", "Together these used 51 vCPU-minutes."]}}